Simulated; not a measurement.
{"property": "adsorption energy", "adsorbate": "BuNH2", "adsorbate_name": "butylamine", "adsorbate_formula": "C4H11N", "surface": "TiN(111), with a full layer of O in the places of the next N", "series": ["Adsorption of ammonia and the primary amines, RNH2, on TiN(111), with a full layer of O in the places of the next N, changing the group R", "Adsorption of butyl compounds, BuX, on TiN(111), with a full layer of O in the places of the next N, changing the head group X", "Adsorption of BuNH2 on TiN(111), changing how the surface is ended"], "definition": "The energy of the slab with one adsorbate, less those of the relaxed clean slab and the free adsorbate, so that a negative one means binding. It has no zero-point, thermal or spin–orbit term.", "method": "Plane-wave PAW DFT, with a dipole correction and Gaussian smearing of 0.2 eV, extrapolated to none. r²SCAN+rVV10 relaxed the slabs at a cutoff of 570 eV with a shifted 2×2 mesh, and their energies are single points with a shifted 3×3 mesh. rev-vdW-DF2 and vdW-DF2 each relaxed the lowest structure and its references again, with no search of its own (so a looser form may be lower in it) and with the slab scaled to its own lattice, at 510 eV (570 for vdW-DF2). The free adsorbate is in a box, at Γ with 0.01 eV of smearing, relaxed from a conformer that the learned potential OrbMol chose. The DFT code's cutoffs are the middle of a smooth edge, and its single points have its search for lower electronic states. The slab's runs have no spin.", "slab": "The slab was cut from the bulk crystal, with 7 atomic layers, of which 4 are Ti. The lowest 3 are held at the bulk's places. A held layer of O covers its back. Its cell has 48 Ti, 36 N and 24 O, and one adsorbate on one side, which is 1.08 per nm².", "search": "The learned potential PET-MAD with D3 and another learned potential proposed poses from 240 starts and 48 further moves. DFT took a few steps in 10 trials, and went on to relax 5. The search was for the whole molecule, and didn't look for its reactions, whose products may lie much lower. Starts were put in contact, so a barrier may lie between the gas and a structure here.", "known_errors": "This sort of face wasn't checked against measurements. On others r²SCAN+rVV10 mostly bound small adsorbates too strongly, with mean errors of 23% for atoms, radicals and CO on bare metals, 31% for other molecules there and 41% on bare conducting compounds. Against the RPA on its own structures, on Cu, Ru, Mo and TiN, r²SCAN+rVV10 bound molecules more strongly by 0.42 eV on average (44%, in 38 cases), and atoms and radicals by 0.45 eV (12%, in 17). rev-vdW-DF2 did so by 21% and 13%. In 70 random cases, two searches that were at least as thorough as this one differed by over 0.05 eV in five (by up to 1.2 eV, or about 50%), and in a sixth only one of them found a minimum with the molecule whole. So a lower structure is missed in a few per cent or more. In 25 cases, 1.3 to 2 times the area moved the energy by 0.02 eV on average (1%), and 0.19 at most. On ten metallic faces two more held layers moved CO's and O's energies by 0.06 eV on average (2%), and by 0.13 at most.", "notes": ["The full, ordered layer is an idealised ending."], "adsorption_energy_eV": {"r²SCAN+rVV10": -1.13, "rev-vdW-DF2": -1.02, "vdW-DF2": -1.58}, "agreement": "The 3 functionals agree on the sign. They span 0.56 eV, or 50% of r²SCAN+rVV10's value.", "in_r²SCAN+rVV10": {"geometry": {"about": "A bond here is a distance within 0.4 Å of the sum of two covalent radii, or 0.3 Å with H.", "binding": "Its N is bonded to 1 Ti of the surface. Within the slab 3 Ti–N bonds opened.", "bonds_to_the_surface": {"adsorbate N (which had bonds to 1 C and 2 H) to surface Ti (which had 3 N and 3 O among its neighbours)": {"ang": [2.13], "bond_index_ICOBI": [0.51]}}, "height_of_its_lowest_N_over_the_outermost_O_ang": 2.5, "its_most_changed_bonds_free_and_adsorbed_ang": {"C–N": [[1.461, 1.506]]}, "angles_free_and_adsorbed_deg": {"at its bonded N": [[106.0, 109.8, 109.9], [106.7, 109.8, 110.2]]}, "largest_move_in_the_slab_but_for_H_ang": {"Ti": 1.35}, "shortest_distance_to_its_periodic_images_ang": 4.44}, "parts_of_the_energy_eV": {"straining_the_slab": 1.4, "straining_the_adsorbate": 0.09, "between_its_periodic_images_without_the_slab": 0.0, "joining_the_two_in_those_shapes": -2.62}, "rVV10's_term_within_the_whole_eV": -0.32, "bader_charges_e": {"net_on_the_adsorbate's_atoms": 0.17, "at_its_closest_bonds_before_and_after": {"adsorbate N (which had bonds to 1 C and 2 H)": [-1.04, -1.12], "surface Ti (which had 3 N and 3 O among its neighbours)": [2.09, 2.17]}}, "dipole_of_the_free_adsorbate_debye": 1.37, "work_function_clean_and_covered_eV": [5.64, 3.3], "d_band_centre_of_the_clean_site_from_the_fermi_level_eV": {"Ti": 0.69}, "other_relaxed_structures": [{"binding": "No atom of it is within bonding distance of the surface, and it has no ordinary hydrogen bond.", "energy_from_the_same_zero_eV": -0.48}], "structure": {"about": "In Å, from the slab's nearest atom, with z along the outward normal.", "cell_ang": [[10.347, 0.0, 0.0], [-5.174, 8.961, 0.0], [0.0, 0.0, 30.0]], "adsorbate": ["C -0.99 5.05 2.90", "C 0.10 4.00 2.76", "C -0.46 2.58 2.66", "C 0.64 1.55 2.51", "N 0.09 0.21 2.12", "H -1.68 5.00 2.05", "H -1.57 4.90 3.82", "H -0.57 6.05 2.93", "H 0.69 4.20 1.86", "H 0.80 4.06 3.61", "H -1.13 2.54 1.80", "H -1.06 2.35 3.55", "H 1.34 1.86 1.73", "H 1.20 1.45 3.44", "H 0.70 -0.53 2.46", "H -0.82 0.06 2.56"], "nearest_atoms_of_the_slab": ["Ti 0.00 0.00 0.00", "O -0.90 1.54 -0.30", "O 1.72 2.98 -0.41", "O -0.87 4.47 -0.42", "O 1.79 -0.01 -0.27", "O 1.71 5.94 -0.41", "O -0.89 -1.55 -0.26", "O -3.45 5.96 -0.40", "O -3.45 2.99 -0.42", "Ti 2.56 1.50 -1.45", "Ti 0.02 2.96 -1.46", "Ti -2.58 4.49 -1.29", "O -0.85 7.46 -0.42", "Ti 2.59 4.48 -1.28", "O 4.32 1.49 -0.42", "Ti -2.58 1.46 -1.45", "Ti 0.00 5.98 -1.33", "N 0.88 -1.54 -2.61", "N 0.88 1.51 -2.62", "N -1.77 -0.01 -2.62"]}}, "as_the_other_functionals_relaxed_it": {"rev-vdW-DF2": {"lattice_longer_by_percent": 0.1, "bond_from_its_N_to_Ti_ang": 2.15}, "vdW-DF2": {"lattice_longer_by_percent": 2.5, "bond_from_its_N_to_Ti_ang": 2.19}}, "orbital_levels_from_the_vacuum_eV": {"about": "An empty level within 1.2 eV of the vacuum is left out.", "r²SCAN+rVV10": {"free_adsorbate": {"highest_filled": -5.62}}}, "runs_below": "They are those on the slab with its adsorbate, and any that ran out of memory. The references' had like inputs, and are left out with their warnings. The first steps were stopped after six on purpose, which the DFT code can call a failure.", "run_times": ["relaxations with a learned potential, and not DFT (124 atoms): 32 s on one shared H100.", "search for poses with the learned potential PET-MAD-S 1.6.0 and D3 (124 atoms): 1,011 s on 16 vCPUs (Intel Xeon).", "r²SCAN+rVV10 first steps from several poses in the DFT code, 3 runs (124 atoms): 816 to 998 s each on 8 vCPUs (AMD EPYC, Intel Xeon).", "r²SCAN+rVV10 relaxation, 5 runs (124 atoms): 93 to 1,489 s each on 8 vCPUs (AMD EPYC, Intel Xeon).", "run in the DFT code that needed more memory, 2 runs: 558 to 1,133 s each on 8 vCPUs (AMD EPYC, Intel Xeon).", "r²SCAN+rVV10 single point (124 atoms): 350 s on 16 vCPUs (AMD EPYC).", "r²SCAN+rVV10 single point (124 atoms): 484 s on 8 vCPUs (AMD EPYC).", "rev-vdW-DF2 relaxation (124 atoms): 668 s on 8 vCPUs (AMD EPYC).", "rev-vdW-DF2 single point (124 atoms): 155 s on 8 vCPUs (Intel Xeon).", "vdW-DF2 relaxation (124 atoms): 597 s on 8 vCPUs (AMD EPYC).", "vdW-DF2 single point (124 atoms): 149 s on 8 vCPUs (AMD EPYC)."]}